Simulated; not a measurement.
{"formula": "MgAgSb", "space_group": "I-4c2", "property": "point defect", "of": {"defect": "interstitial Ag"}, "method": {"name": "r²SCAN supercell at one k-point, searched from several starting structures in PBEsol, corrected for its size, and set against HSE06's band edges", "program": "VASP 6.6.1, with our DFT code for the band edges and the permittivity, and pydefect 0.10.1 for the correction"}, "notes": ["Charges from +3 to −1 were calculated, in a supercell of 96 atoms whose images lie 13.0 Å apart. There, at one mean-value k-point, away from Γ, VASP relaxed nine defect structures with PBEsol, and then, with r²SCAN, the best at each charge that the defect held. A relaxation stops, often at its first step in the second functional, once it is predicted to gain under 4 meV more in the first or 8 meV in the second, and that gain is counted. One that runs out of steps may have up to 50 meV left. The size correction (after Kumagai and Oba) uses a static permittivity of 31 to 32 by axis.", "Where Ag has a partly filled d or f shell, its levels are less sure, since r²SCAN misplaces such a shell.", "Only its likeliest places were calculated, so a lower one may have been missed. Only the nearest neighbours are listed, so longer bonds may be left out."], "caution": "Some of these results are doubtful; see the notes after them.", "structure": {"cell": {"a": 9.221, "c": 12.653}, "sites": [["Mg", "16i", 0.0276, 0.2809, 0.1133], ["Ag", "4a", 0, 0, 0.25], ["Ag", "4b", 0, 0, 0], ["Ag", "8e", 0.2801, 0.2801, 0.25], ["Sb", "16i", 0.0267, 0.2661, 0.3832]], "relaxed_in": "r²SCAN", "starting_structure": "a measured one from the Crystallography Open Database"}, "values": {"host_band_gap_eV": 0.3, "stable_charges": [1, 0], "transition_levels": [{"charges": "+1/0", "above_valence_band_eV": 0.29, "below_conduction_band_eV": 0.0, "kind": "shallow donor"}], "formation_energy_with_fermi_level_at_valence_band_top_eV": {"+1": 0.58, "0": 0.87}, "formation_energy_with_fermi_level_in_mid_gap_eV": 0.73, "growth_for_these_energies": {"favours_the_defect": "most", "chemical_potentials_from_elements_at_0_K_eV": {"Ag": 0.0}, "in_equilibrium_with": ["the phases into which the crystal would decompose, in its place", "elemental Ag"]}}, "ground_state": {"method": "r²SCAN", "program": "our DFT code", "energy_above_hull_meV_per_atom": 23, "magnetic_order": "none"}, "notes_on_the_results": {"notes": ["Aligned by the mean electrostatic potential, HSE06's valence-band top lies 0.17 eV below r²SCAN's, and its conduction-band bottom 0.10 eV below r²SCAN's, whose gap is 0.22 eV with the supercell's settings. These values leave out spin–orbit coupling, which hardly changes the ground state's gap. Unless it is said below, a deep level stays put while those edges move, so its depth changes by that edge's shift.", "The level (+1/0) is shallow: no deeper state of its electron was found by a search that began in PBEsol, and a hydrogen-like model with a calculated band mass of 0.27 free-electron masses binds it by under 0.01 eV.", "At a charge of +1, it has 4 Mg at 2.75 Å and 4 Sb at 2.78 Å.", "These energies put the crystal 23 meV per atom above its competing phases of other formulas, which is within the functional's error, so it is taken as level with them, which narrows the chemical potentials' range or fixes them.", "Another form of this crystal is 3 meV per atom lower, so this one may be unstable to a distortion that this supercell can't hold.", "The remaining notes are on the crystal's structure and ground state.", "In r²SCAN, a gap as narrow as this crystal's is often half the real one, or less."], "on_the_method": {"known_error": "This sort of defect wasn't checked systematically, but donors' levels deeper than 0.1 eV were 0.4 eV from measured ones on average, and anion vacancies' 0.6 eV; formation energies were 0.5 eV off for Schottky and Frenkel pairs, nearly all in halides, and a like calculation of neutral oxygen vacancies was 0.8 eV off."}}, "run_times": {"this_property": ["Our DFT code, r²SCAN single point (24 atoms, 16 k-points): 24 s on 4 vCPUs (Intel Xeon).", "Our DFT code, HSE06 single point with band energies, 3 runs (24 atoms, 3×3×3 k-mesh): from 3.2 min (bands at 4 k-points) to 5.4 min (bands at 10 k-points) on 32 vCPUs (Intel Xeon), summing to 14 min.", "Our DFT code, r²SCAN single point with band energies (24 atoms, 75 k-points, bands at 4 k-points): 71 s on 4 vCPUs (Intel Xeon).", "Our DFT code, r²SCAN DFPT Γ-point phonons, permittivity and Born charges with their ground state (24 atoms, 75 k-points, 8×8×8 k-mesh for the density and further k-points of its own for the field's response): 21 min on 16 vCPUs (Intel Xeon).", "pydefect, finite-size charge corrections, 9 runs: 1 to 2 s each on 4 vCPUs (AMD EPYC), summing to 16 s.", "Its runs, timed or not, include those on the perfect crystal, and any on an element, but not those behind its hull of competing phases."]}}